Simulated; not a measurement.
{"formula": "Pd2Zn2In", "space_group": "P4/mbm", "property": "Bader charges", "method": {"name": "r²SCAN, with Bader's analysis of the density", "program": "our DFT code", "known_error": "In our tests on over 100 crystals, our DFT code's and VASP's mean charges of an element differed by 0.01 e in the median, and by about 0.3 e at most, in perchlorates, where our DFT code's match a calculation with all the electrons."}, "notes": ["A Bader charge is not an oxidation state: in a salt it's usually smaller, and in an alloy it also counts how the atoms share the space.", "Our own script averages the atoms' charges, and gives any maximum of the density on a bond between two like atoms of a non-metal or metalloid to those atoms.", "Electrons between the atoms, as in an electride, count as an atom's unless the density has a maximum there."], "structure": {"cell": {"a": 7.18, "c": 3.124}, "sites": [["Pd", "4g", 0.1497, 0.6497, 0], ["Zn", "4h", 0.3558, 0.8558, 0.5], ["In", "2a", 0, 0, 0]], "relaxed_in": "r²SCAN", "starting_structure": "a calculated one from the Alexandria database"}, "values": {"mean_charges_e": {"Pd": -0.63, "Zn": 0.39, "In": 0.47}, "mean_basin_volumes_Å3": {"Pd": 18.3, "Zn": 12.6, "In": 18.7}}, "ground_state": {"method": "r²SCAN", "program": "our DFT code", "energy_above_hull_meV_per_atom": 95, "magnetic_order": "none"}, "run_times": {"this_property": ["Our DFT code, r²SCAN single point with Bader charges (10 atoms, 550 k-points): 24 s on 4 vCPUs (AMD EPYC)."]}}